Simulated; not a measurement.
{"formula": "CrO(PO4)", "space_group": "P-1", "property": "effective masses", "method": {"name": "r²SCAN+U+rVV10 without spin–orbit coupling or phonons, as the bare bands' conductivity masses, averaged over each edge's carriers at 300 K", "program": "The DFT code and BoltzTraP2 26.3.1"}, "notes": ["A carrier's mass is the harmonic mean over directions.", "The distance to the next band is the least at one k-point, among the states within 0.1 eV of the edge.", "A density-of-states mass is that of one band with both spins which would hold as many carriers.", "The moments are held in their order, which a real crystal may have lost at 300 K. Another order, even of nearly the same energy, can halve or double a heavy mass.", "These masses can depend strongly on the U, and with the same U two codes differed by a quarter in one of our tests. Real carriers in such a crystal may hop as small polarons, which are left out.", "Coordinates of k are in the reciprocal axes of the conventional cell.", "The remaining notes are on the crystal's structure and ground state.", "r²SCAN+U+rVV10 can choose the wrong magnetic order, or give one to a crystal that really has none."], "caution": "Some of these results are doubtful; see the notes after them.", "structure": {"cell": {"a": 5.147, "b": 8.042, "c": 8.753, "alpha": 106.23, "beta": 98.92, "gamma": 90.89}, "sites": [["Cr", "2i", 0.183, 0.2833, 0.4454], ["Cr", "2i", 0.2799, 0.7774, 0.0733], ["P", "2i", 0.1951, -0.0043, 0.8056], ["P", "2i", 0.2719, 0.4226, 0.1533], ["O", "2i", 0.0155, 0.6288, 0.9155], ["O", "2i", 0.0274, 0.8846, 0.2032], ["O", "2i", 0.1202, 0.821, 0.6629], ["O", "2i", 0.1411, 0.4161, 0.6071], ["O", "2i", 0.2325, 0.9469, 0.9636], ["O", "2i", 0.3322, 0.382, 0.3206], ["O", "2i", 0.32, 0.6205, 0.1944], ["O", "2i", 0.37, 0.1476, 0.4864], ["O", "2i", 0.452, 0.0666, 0.7774], ["O", "2i", 0.4589, 0.3264, 0.0487]], "relaxed_in": "r²SCAN+U+rVV10 (U = 1 eV on Cr)", "starting_structure": "a calculated one from the Alexandria database"}, "values": {"electron_mass_mₑ": 1.6, "electron_masses_by_direction_mₑ": {"at 8° from b": 0.67, "at 8° from a": 3.2, "normal to the ab plane": 44}, "electron_mass_within_layers_mₑ": 1.1, "electron_density_of_states_mass_mₑ": 1.7, "effective_density_of_conduction_states_at_300_K_per_cm3": 5.7e+19, "conduction_bottom_at": "Γ", "distance_to_the_next_conduction_band_of_its_spin_eV": 0.57, "distance_to_the_conduction_bottom_of_the_other_spin_eV": 1.58, "hole_mass_mₑ": 4.6, "hole_masses_by_direction_mₑ": {"at 7° from a": 2.7, "at 7° from b": 3.9, "normal to the ab plane": 36}, "hole_mass_within_layers_mₑ": 3.2, "hole_density_of_states_mass_mₑ": 3.6, "effective_density_of_valence_states_at_300_K_per_cm3": 1.7e+20, "valence_top_at": "zone-boundary point k = (0.5, 0, 0)", "distance_to_the_next_valence_band_of_its_spin_eV": 0.0, "distance_to_the_valence_top_of_the_other_spin_eV": 0.54}, "ground_state": {"method": "r²SCAN+U+rVV10", "program": "dft", "energy_above_hull_meV_per_atom": 86, "magnetic_order": "ferromagnetic", "kind_of_order_is_decided_in_this_method": false}, "notes_on_the_results": {"notes": ["The gap of these bands, 0.13 eV, is well under HSE06's, 1.80, but HSE06 can overstate the gaps of such compounds, so either may be the nearer.", "The real crystal may be a metal, without these band edges.", "The remaining notes are on the crystal's structure and ground state.", "The crystal's relaxation moved far from the starting structure.", "Another structure of this formula, one from the Materials Project in space group P4/n, lies 49 meV per atom below the crystal.", "The magnetic order is undecided, since the lowest states are too close to rank with confidence.", "In our tests on oxides of tetravalent or pentavalent Cr, so narrow a gap in r²SCAN with a U was typically a quarter of HSE06's. So it may be several times too narrow, though the only one that we could set against measurement was too wide."], "on_the_method": {"known_error": "We have no test on magnets or on bands as narrow as its holes', whose masses depend strongly on the functional and the U, and whose real carriers often hop as small polarons."}}, "run_times": {"this_property": ["r²SCAN+U+rVV10 single point with band energies, 5 runs (28 atoms, 128 k-points, spin-polarised): from 52 s (bands at 320 k-points) to 3.4 min (bands at 300 k-points) on 16 vCPUs, summing to 7.4 min.", "BoltzTraP2, band interpolation and Boltzmann transport (28 atoms, 6 bands, 604 irreducible k-points): 6 s on 4 vCPUs (AMD EPYC).", "Together these used 2.0 vCPU-hours."]}}